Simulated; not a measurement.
{"formula": "Ti8In4BN3", "space_group": "P-3m1", "property": "orbital make-up of the electronic states", "method": {"name": "r²SCAN, with Löwdin's projections of the states", "program": "our DFT code", "known_error": "In our tests on 61 crystals, our DFT code and VASP agreed within 0.05 eV on a centre and 1 point on a share nine times in ten, but another choice of orbitals often changes a share by 10 to 60% of itself, and typically moves a centre by 0.1 eV, or by 0.3 for an early metal's d and 0.7 for a metal's p."}, "notes": ["Our DFT code projects the states on free atoms' orbitals, made orthogonal by Löwdin's method, and our own script averages over energy, so counts and shares are approximate.", "A shell's centre is the mean energy of the middle 80% of its filled states, over all its element's atoms, and its marks are the means around their 10% and 90% points. Its count includes its share of the bonds, so a formally empty shell has one too.", "What a shell has below the lowest energy that is counted, as in the 2s bands of N, O and F, is left out, so its count can be short.", "Energies are from the Fermi level, and states are counted down to −12 eV, or −17 for In 5s. A shell may have gaps between its marks, so its centre is a mean and needn't be a level. Weight in a distant band can pull a mark far out, and the centre too.", "Densities of states are of both spins, and are converged to about 5%, except beside narrow peaks and in dips. Those at the Fermi level are averaged over about 0.1 eV, so beside a steep edge they take in its tail.", "The rest of the states lies in shells that aren't named, such as most elements' outer s, or in no orbital, as between the atoms. Most metals' empty p shells aren't projected on, so their neighbours' counts and shares take in part of that weight.", "These states are calculated without spin–orbit coupling, which would split In 5p."], "values": {"filled_shells": {"Ti 3d": {"electrons_per_atom": 2.7, "centre_eV": -2.27, "lower_mark_eV": -5.9, "upper_mark_eV": -0.4}, "In 5s": {"electrons_per_atom": 1.2, "centre_eV": -5.74, "lower_mark_eV": -9.0, "upper_mark_eV": -2.1}, "In 5p": {"electrons_per_atom": 2.3, "centre_eV": -3.07, "lower_mark_eV": -7.3, "upper_mark_eV": -1.0}, "B 2p": {"electrons_per_atom": 2.6, "centre_eV": -1.97, "lower_mark_eV": -3.8, "upper_mark_eV": -0.8}, "N 2p": {"electrons_per_atom": 4.1, "centre_eV": -5.68, "lower_mark_eV": -6.7, "upper_mark_eV": -4.9}}, "states_at_the_fermi_level_per_eV_per_atom": 0.58, "mean_states_per_eV_per_atom_in_ranges_from_the_fermi_level": {"−1.5 to 0 eV": 0.55, "−0.3 to 0 eV": 0.45, "0 to 0.3 eV": 0.62, "0 to 1.5 eV": 0.72}, "shares_at_the_fermi_level_percent": {"Ti 3d": 88, "In 5p": 6, "In 5s": 1, "N 2p": 1, "B 2p": 1, "the rest": 3}, "states_at_the_fermi_level_per_eV_per_atom_of_its_element": {"Ti 3d": 1.02, "In 5s": 0.023, "In 5p": 0.15, "B 2p": 0.076, "N 2p": 0.028}}, "structure": {"cell": {"a": 3.125, "c": 28.003}, "sites": [["Ti", "2d", "1/3", "2/3", 0.0426], ["Ti", "2d", "1/3", "2/3", 0.2153], ["Ti", "2d", "1/3", "2/3", 0.5383], ["Ti", "2d", "1/3", "2/3", 0.708], ["In", "2d", "1/3", "2/3", 0.3768], ["In", "2d", "1/3", "2/3", 0.8704], ["B", "1a", 0, 0, 0], ["N", "1b", 0, 0, 0.5], ["N", "2c", 0, 0, 0.2534]], "relaxed_in": "r²SCAN", "starting_structure": "a calculated one, made by putting other elements into a structure from the Materials Project or the Crystallography Open Database and relaxing it with the learned potential PET-OMat"}, "ground_state": {"method": "r²SCAN", "program": "our DFT code", "energy_above_hull_meV_per_atom": 37, "magnetic_order": "none"}, "notes_on_the_results": {"notes": ["Within 1.5 eV of the Fermi level the density of states, per eV and atom and averaged over about 0.1 eV, is highest (0.98) at the upper end of that range. Within 1.5 eV of the Fermi level it is lowest (0.32) at −0.45 eV."]}, "run_times": {"this_property": ["Our DFT code, r²SCAN single point with density of states (16 atoms, 507 k-points, 1,728-point k-mesh for the density of states): 31 s on 16 vCPUs (AMD EPYC)."]}}